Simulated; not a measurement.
{"formula": "Li7Ca2CuN4", "space_group": "Imm2", "property": "spin–orbit splittings at the band edges", "method": {"name": "r²SCAN with spin–orbit coupling", "program": "dft", "known_error": "In our tests on 11 semiconductors with no atom heavier than tellurium, r²SCAN's split-off energies were typically 5% under the measured ones (in Carrier and Wei, arXiv:cond-mat/0403409), while its gaps are usually too narrow, and its spin splittings have had only one test against measurement (Sakano et al., arXiv:1205.3005)."}, "notes": ["The bands, and so the gap, were made self-consistent with spin–orbit coupling, with no atom moved.", "Coordinates of k are in the reciprocal axes of the conventional cell."], "structure": {"cell": {"a": 3.664, "b": 3.764, "c": 25.709}, "sites": [["Li", "2a", 0, 0, 0], ["Li", "2a", 0, 0, 0.1348], ["Li", "2a", 0, 0, 0.4634], ["Li", "2a", 0, 0, 0.6676], ["Li", "2b", 0, 0.5, 0.3834], ["Li", "2b", 0, 0.5, 0.7113], ["Li", "2b", 0, 0.5, 0.9198], ["Ca", "2a", 0, 0, 0.5661], ["Ca", "2b", 0, 0.5, 0.8168], ["Cu", "2b", 0, 0.5, 0.2473], ["N", "2a", 0, 0, 0.3812], ["N", "2a", 0, 0, 0.7513], ["N", "2b", 0, 0.5, 0.0011], ["N", "2b", 0, 0.5, 0.6299]], "relaxed_in": "r²SCAN", "starting_structure": "a calculated one, made by putting other elements into a structure from the Materials Project or the Crystallography Open Database and relaxing it with the learned potential PET-OMat"}, "values": {"r²SCAN_gap_without_the_coupling_eV": 0.56, "r²SCAN_gap_with_the_coupling_eV": 0.56, "valence_top_at": "near k = (0.5, 0, 0.33)", "conduction_bottom_at": "near k = (0.5, 0.5, 0.33)", "valence_spin_splitting_meV": 0, "valence_spin_splitting_coefficient_α_eV_Å": "under 0.05", "conduction_spin_splitting_meV": 1, "conduction_spin_splitting_coefficient_α_eV_Å": "under 0.05"}, "ground_state": {"method": "r²SCAN", "program": "dft", "energy_above_hull_meV_per_atom": 16, "magnetic_order": "none"}, "notes_on_the_results": {"notes": ["Without the coupling, neither edge is a threefold level that lies clear of the other bands, so no split-off energy is given.", "Spins at the valence edge: the band's two branches lie within 1 meV of each other. Near the zone-boundary point k = (0.5, 0, 0.5) they have no splitting that is linear in k, or one with a coefficient under 0.05 eV Å. The fit gives about 0.027, which is too small to be resolved here.", "Spins at the conduction edge: the band's two branches lie within 1 meV of each other. Near the zone-boundary point k = (0.5, 0.5, 0) they have no splitting that is linear in k, or one with a coefficient under 0.05 eV Å. The fit gives about 0.025, which is too small to be resolved here.", "The remaining notes are on the crystal's structure and ground state.", "At its size, the gap in r²SCAN is typically 20 to 40% too narrow, by our tests, and can be under half the real one."]}, "run_times": {"this_property": ["r²SCAN+SOC single point with band energies (14 atoms, 96 k-points, with a search for the band edges over many further k-points): 36 s on 16 vCPUs (Intel Xeon)."]}}